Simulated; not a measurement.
{"fragment": "CH3C(O)CHCCH2", "formula": "C5H6O", "covered_by": "Si*, 25 in the cell, or 15.8 a nm²", "face": "PtSi(011)", "about": "Part of a network of reactions for the thermal atomic layer deposition of PtSi on itself. The slab was cut from the crystal at rev-vdW-DF2's lattice (a = 5.657, b = 3.626, c = 5.967 Å), and is 8.2 Å thick, with its lowest 50% of atoms held and Si outermost. In rev-vdW-DF2 it had the lowest surface energy of 37 endings of 9 low-index faces that aren't polar, each in its smallest cell, at chemical potentials midway between those of the film's equilibria with its two neighbouring solids. In rev-vdW-DF2's tests of this slab with Cl, CO and an adatom, a finer k-mesh than the energies' moved an energy of adsorption by up to 0.02 eV (1.4%), and more held layers by 0.11 eV (9.7%), where the percentages are of those energies' mean size.", "method": "Plane-wave PAW DFT in our DFT code. rev-vdW-DF2 made the structures and vibrations, from starts that learned potentials proposed, and r²SCAN+rVV10, optB88-vdW and RPBE are single points on those structures. optB88-vdW is close kin to rev-vdW-DF2, so their agreement shows little. RPBE has no dispersion, so it binds large fragments too weakly, to the slab and to each other. A star marks what is adsorbed. Energies are electronic, with no zero-point energy unless they say so. PET-MAD ran with D3 dispersion. The slab is Pt48Si48, with its lowest 48 atoms held, in a cell of 1.58 nm² by 30 Å, with a dipole correction. Its k-mesh is 2×2 shifted for structures and 2×2 shifted for energies, which are extrapolated from a Gaussian smearing of 0.2 eV. Each energy had a search for lower electronic states. rev-vdW-DF2's also tested for a magnet, and the other methods have spin only where it found one. In a bond or a structure the slab's atoms are marked (s) and the layer's (l), and z is from the slab's highest atom under the layer alone. Atoms count as bonded within 1.22 times the sum of their covalent radii plus 0.1 Å, and hollows of different stacking aren't told apart. Wavenumbers are with the slab held still, so by the reduced mass the stretch of a bond to one of its atoms is too low, by up to about half where that atom is much the lighter. The layer is held still too, so the stretch of a heavy atom's bond to one of its light atoms can be several times too low. The layer serves as the surface. Its atoms stay near their places in the lowest arrangement found in which all touch the slab, and none of the slab's moves by over about 1.8 Å. Each energy is taken against that layer alone. Whatever the equation names is added to the whole layer. Whether such a layer would form, or last at a process's temperature, isn't tested here.", "the_layer_alone_in_rev-vdW-DF2": {"copies_by_their_bonds": {"Si to 1 Pt and 1 Si": 13, "Si to 1 Si": 7, "Si to 1 Pt and 2 Si": 2, "Si to 2 Pt and 1 Si": 2, "no bond to the slab": 1}, "contacts_of_bonding_length_between_copies": {"Si–Si": 39}, "it_rebuilds_the_face": "It moves atoms of the slab by up to about 0.8 Å."}, "known_errors": ["Against 9 binding energies of H, O and small molecules on Ru, Rh and Ir, derived from measurements, the mean absolute error was 0.33 eV (29% of the mean size) in rev-vdW-DF2, 0.49 (43%) in r²SCAN+rVV10, 0.33 (29%) in optB88-vdW and 0.29 (25%) in RPBE. In rev-vdW-DF2, all of them were too strong. RPBE's error is mostly that of NH₃ and two alkanes, which it binds too weakly or not at all. In rev-vdW-DF2, 7 differences between them of over 0.2 eV (0.61 on average) were 25% off, and 100% had the right sign. So rev-vdW-DF2 missed our pass mark (0.2 eV and 25%, with differences under 50% off and 85% right in sign). Trends between faces are barely tested. No measured case had a halogen, a precursor or a large ligand, or was on Mo or a compound.", "That check is of clean faces. Among spectators only two values were checked, water's binding among O on Ru and CO's barrier to burning among O on Rh (with 0.44 of a layer, against the measured 0.5), and the mean absolute error was 0.18 eV (20% of the mean size) in rev-vdW-DF2, 0.33 (37%) in r²SCAN+rVV10, 0.18 (21%) in optB88-vdW and 0.27 (30%) in RPBE. These are too few for a pass.", "A lower arrangement may exist. A fragment that is no step's reactant has seldom had such a start.", "Of 161 random states and tops on covered faces, a search twice as long from another seed found one lower by over 0.1 eV for 29 (18%), by 1.12 eV at most, and only a higher one for 25. It found one for 1 of the 2 that had none.", "In 14 random cases with no spin in the narrower cells, VASP's r²SCAN+rVV10 gave the saddles' heights over their two ends within 0.008 eV of this program's on average (1.0% of their mean size), and 0.04 eV at worst."], "search": "The learned potential PET-MAD relaxed 112 starts, and then 96 changes to the lowest. Another learned potential relaxed the lowest again, with more starts. DFT relaxed 5 of the proposed structures.", "reaction": "CH3C(O)CHCCH2(g) → CH3C(O)CHCCH2*", "its_energy_eV": {"covered": {"rev-vdW-DF2": -3.15, "r²SCAN+rVV10": -3.4, "optB88-vdW": -3.22, "RPBE": -1.81, "range": "1.59 eV, 55% of their mean size (0.25 eV without RPBE)", "signs": "agree"}, "clean": {"rev-vdW-DF2": -3.31, "r²SCAN+rVV10": -3.77, "optB88-vdW": -3.33, "RPBE": -2.27}}, "rise_from_the_clean_face_eV": {"rev-vdW-DF2": 0.15, "r²SCAN+rVV10": 0.38, "optB88-vdW": 0.12, "RPBE": 0.46, "range": "0.34 eV, 123% of their mean size (0.26 eV without RPBE)", "signs": "agree"}, "in_rev-vdW-DF2": {"bonded": "C to 1 Si; C to 2 Si; O to 1 Si", "bonded_on_the_clean_face": "C to 1 Si (×2); O to 1 Si", "bonds_to_the_slab_Å": {"C1–Si(l)": [1.9], "C4–Si(l)": [1.92, 1.95], "O12–Si(l)": [1.71]}, "own_bonds_Å": {"C1–C4": 1.56, "C4–C5": 1.51, "C5–C7": 1.35, "C7–C8": 1.49, "C7–O12": 1.38}, "bader_charge_e": -2.62, "bader_charges_e": {"C1": -0.65, "C4": -1.2, "C5": -0.06, "C7": 0.45, "C8": 0.04, "O12": -1.32}, "work_function_eV": {"the_layer_alone": 4.58, "with_it": 4.31}, "structure_Å": "C1 0.00 0.00 3.51; H2 0.09 -1.00 3.99; H3 -0.35 0.68 4.31; C4 1.41 0.41 2.99; C5 2.41 0.13 4.09; H6 2.68 -0.90 4.36; C7 2.84 1.18 4.82; C8 3.76 1.17 5.98; H9 3.28 1.65 6.85; H10 4.67 1.75 5.76; H11 4.05 0.15 6.24; O12 2.41 2.44 4.44; Si(l) -1.36 -0.14 2.19; Si(l) 1.75 2.32 2.86; Si(l) 1.78 -0.47 1.32"}, "doubts": ["Some of these results are doubtful; see the notes after them."], "notes_on_the_results": {"doubts": ["CH3C(O)CHCCH2* moves an atom of the slab or the layer by 1.25 Å, so it doesn't simply lie on the face as that was cut."]}, "run_times": ["a search for a fragment's layers with the learned potential PET-MAD (124 atoms): 2,722 s on 16 vCPUs (AMD EPYC).", "anneals by molecular dynamics, and relaxations with a learned potential, and not DFT (121 atoms): 119 s on one shared H100.", "relaxations with a learned potential, and not DFT, 2 runs (121 to 133 atoms): 1 to 18 s each on one shared H100.", "rev-vdW-DF2 relaxation of a slab in our DFT code, 10 runs (121 to 133 atoms): 138 to 678 s each on 16 vCPUs (AMD EPYC, Intel Xeon).", "rev-vdW-DF2 single point on a slab in our DFT code, with a search for lower electronic states, 4 runs (121 to 133 atoms): 53 to 580 s each on 16 vCPUs (AMD EPYC, Intel Xeon).", "a search for a fragment's poses with the learned potential PET-MAD (133 atoms): 1,472 s on 16 vCPUs (AMD EPYC).", "r²SCAN+rVV10 single point on a slab in our DFT code, with a search for lower electronic states, 2 runs (121 to 133 atoms): 306 to 326 s each on 16 vCPUs (AMD EPYC).", "optB88-vdW single point on a slab in our DFT code, with a search for lower electronic states, 2 runs (121 to 133 atoms): 74 to 145 s each on 16 vCPUs (Intel Xeon).", "RPBE single point on a slab in our DFT code, with a search for lower electronic states, 2 runs (121 to 133 atoms): 49 to 65 s each on 16 vCPUs (AMD EPYC).", "rev-vdW-DF2 force constants of an adsorbate by finite differences in our DFT code, 2 runs (133 atoms): 1,246 to 1,528 s each on 16 vCPUs (AMD EPYC, Intel Xeon)."]}